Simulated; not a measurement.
{"formula": "YS2", "space_group": "C2/m", "property": "Seebeck coefficient against doping and temperature", "of": {"carriers": "electrons"}, "method": {"name": "Boltzmann equation at a constant relaxation time, on HSE06's bands with spin–orbit coupling, as our own script fitted them to its levels and r²SCAN's", "program": "The DFT code and BoltzTraP2 26.3.1", "known_error": "In our only tests with gaps over 1 eV in r²SCAN, on three oxides and TiCoSb, whose gaps reach 2.2 eV, it fell short of all 14 measured coefficients, typically by a third."}, "notes": ["BoltzTraP2 interpolated the bands from 452 k-points that symmetry leaves distinct, and misses further points near the edges by about 1 meV.", "Each mass is that of one parabolic band with as many electrons and the same conductivity or Seebeck coefficient.", "The values without an axis are for grains of all orientations side by side. In so low a symmetry the axes are the conductivity's principal ones, which are found anew at each doping and temperature.", "While one sign of carrier conducts, the coefficient depends on how the relaxation time changes with energy, and not on its length. The second set of values has scattering in proportion to the density of states, which in doped crystals missed measurements by more, nearly always falling short, and sometimes had the wrong sign.", "Doping only moves the Fermi level in the static crystal's bands, which is crude at 10²¹ per cm³. Phonon drag and polarons are left out, and whether the crystal can be so doped or so heated isn't calculated.", "The remaining notes are on the crystal's structure and ground state.", "The gap in r²SCAN is typically 20 to 30% too narrow, by our tests."], "caution": "Some of these results are doubtful; see the notes after them.", "structure": {"cell": {"a": 8.836, "b": 4.281, "c": 7.324, "beta": 95.53}, "sites": [["Y", "4i", 0.1779, 0, 0.2216], ["S", "4i", 0.1365, 0, 0.8466], ["S", "4i", 0.3925, 0, 0.5449]], "relaxed_in": "r²SCAN", "starting_structure": "a calculated one from the Open Quantum Materials Database"}, "values": {"net_doping_per_cm3": [1e+18, 1e+19, 1e+20, 1e+21], "seebeck_coefficient_microvolt_per_K": {"300 K": [-418, -226, -79, -49], "600 K": [-526, -332, -167, -100], "900 K": [-624, -428, -251, -139]}, "seebeck_coefficient_with_scattering_by_density_of_states_microvolt_per_K": {"300 K": [-366, -179, -41, 6], "600 K": [-453, -258, -81, 23], "900 K": [-515, -318, -131, 3]}, "seebeck_coefficient_by_axis_microvolt_per_K": {"best conducting": {"300 K": [-417, -225, -78, -47], "600 K": [-524, -329, -164, -97], "900 K": [-618, -422, -245, -135]}, "second": {"300 K": [-421, -229, -81, -55], "600 K": [-530, -335, -170, -107], "900 K": [-631, -435, -258, -149]}, "third": {"300 K": [-417, -225, -80, -51], "600 K": [-533, -339, -180, -104], "900 K": [-637, -442, -265, -144]}}, "conductivity_over_relaxation_time_1e18_per_ohm_m_s": {"300 K": [0.063, 0.62, 5.7, 35], "600 K": [0.057, 0.56, 5.1, 32], "900 K": [0.046, 0.45, 4.2, 29]}, "conductivity_over_relaxation_time_by_axis_1e18_per_ohm_m_s": {"best conducting": {"300 K": [0.13, 1.3, 12, 65], "600 K": [0.11, 1.1, 10, 61], "900 K": [0.09, 0.89, 8.2, 55]}, "second": {"300 K": [0.035, 0.35, 3.3, 21], "600 K": [0.032, 0.32, 3.0, 20], "900 K": [0.027, 0.27, 2.5, 18]}, "third": {"300 K": [0.026, 0.26, 2.3, 18], "600 K": [0.024, 0.23, 2.2, 16], "900 K": [0.02, 0.2, 1.9, 14]}}, "fermi_level_above_the_conduction_band_bottom_eV": {"300 K": [-0.06, 0.01, 0.13, 0.34], "600 K": [-0.18, -0.06, 0.1, 0.32], "900 K": [-0.34, -0.16, 0.03, 0.28]}, "conductivity_mass_in_electron_masses": {"300 K": [0.45, 0.45, 0.49, 0.82], "600 K": [0.5, 0.5, 0.55, 0.87], "900 K": [0.62, 0.62, 0.67, 0.96]}, "seebeck_mass_in_electron_masses": {"300 K": [0.55, 0.56, 0.59, 1.7], "600 K": [0.65, 0.65, 0.77, 1.8], "900 K": [0.91, 0.93, 1.1, 1.8]}, "highest_power_factor_over_relaxation_time_1e10_W_per_m_K2_s": {"300 K": 8.4, "600 K": 32, "900 K": 57}, "doping_at_that_power_factor_per_cm3": {"300 K": 7e+20, "600 K": 1e+21, "900 K": 1e+21}, "seebeck_coefficient_at_that_power_factor_microvolt_per_K": {"300 K": -55, "600 K": -100, "900 K": -139}, "with_a_coefficient_of_at_least_100_microvolt_per_K": {"highest_power_factor_over_relaxation_time_1e10_W_per_m_K2_s": {"300 K": 3.9}, "doping_at_that_power_factor_per_cm3": {"300 K": 4e+19}, "seebeck_coefficient_at_that_power_factor_microvolt_per_K": {"300 K": -131}}, "gap_of_these_bands_eV": 2.85}, "ground_state": {"method": "r²SCAN", "program": "dft", "energy_above_hull_meV_per_atom": 3, "magnetic_order": "none"}, "notes_on_the_results": {"notes": ["The bands are r²SCAN's, corrected by a fit to HSE06's own levels at 66 k-points. Near the edges the fit misses a point that is left out of it by about 4 meV, on average.", "The bands have a gap of 2.85 eV, against a gap of 2.20 eV in r²SCAN with spin–orbit coupling.", "Within 0.3 eV of their bottom, the conduction bands have minima at the zone-boundary point k = (0, 0, 0.5) (one valley) and at a point near k = (0.92, 0, 0.17) (2 valleys, 0.24 eV higher). Here k is in the reciprocal axes of the conventional cell. Valleys with a barrier of under 15 meV between them count as one.", "The highest power factor is sought among the dopings of 10¹⁷ to 10²¹ per cm³ that give the coefficient the carriers' own sign, and leave the Fermi level within 0.5 eV of the gap. At 600 and 900 K it is still rising at one of those limits. At 300 K its coefficient is under 100 μV/K in size, so the carriers' own conduction of heat would leave a poor thermoelectric."]}, "run_times": {"this_property": ["r²SCAN+SOC single point with band energies, 6 runs (6 atoms, 72 k-points): from 6 s (bands at 18 k-points) to 13 s (bands at 149 k-points) on 16 vCPUs (AMD EPYC), summing to 58 s.", "r²SCAN+SOC single point with band energies (6 atoms, 72 k-points, bands at 7 k-points): 22 s on 4 vCPUs (Intel Xeon).", "Gaussian-process model of a hybrid's correction to the bands, 3 runs: 2 to 3 s each on 4 vCPUs (Intel Xeon), summing to 7 s.", "HSE06+SOC single point with band energies, 2 runs (6 atoms, 50 k-points, light settings): 40 s (bands at 20 k-points) and 47 s (bands at 28 k-points) on 16 vCPUs (AMD EPYC).", "BoltzTraP2, band interpolation and Boltzmann transport (6 atoms, 7 bands, 452 irreducible k-points): 10 s on 4 vCPUs (Intel Xeon).", "BoltzTraP2, band interpolation and search for valleys (6 atoms, 7 bands, 452 irreducible k-points): 6 s on 4 vCPUs (Intel Xeon).", "Together these used 42 vCPU-minutes."]}}